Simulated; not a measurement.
{"formula": "TlFe(PO4)2", "space_group": "C2/m", "property": "Bader charges", "method": {"name": "r²SCAN+U (U = 2.5 eV on Fe), with Bader's analysis of the density", "program": "our DFT code", "known_error": "In our tests on over 100 crystals, our DFT code's and VASP's mean charges of an element differed by 0.01 e in the median, and by about 0.3 e at most, in perchlorates, where our DFT code's match a calculation with all the electrons."}, "notes": ["Sites are numbered by element in the order of the structure's list, and are given only where an element's atoms differ by 0.05 e or more.", "A Bader charge is not an oxidation state: in a salt it's usually smaller, and in an alloy it also counts how the atoms share the space.", "Our own script averages the atoms' charges, and gives any maximum of the density on a bond between two like atoms of a non-metal or metalloid to those atoms.", "The values leave out spin–orbit coupling.", "The remaining notes are on the crystal's structure and ground state.", "In our tests on oxides, the gap in r²SCAN with a U missed measured ones by 0.5 eV on average, and was about as often too wide as too narrow.", "r²SCAN+U can choose the wrong magnetic order, or give one to a crystal that really has none."], "values": {"mean_charges_e": {"Tl": 1.81, "Fe": 2.06, "P": 3.88, "O": -1.45}, "charges_of_unlike_sites_e": {"O1": -1.49, "O2": -1.41, "O3": -1.46}, "mean_basin_volumes_Å3": {"Tl": 15.4, "Fe": 7.5, "P": 2.8, "O": 14.4}}, "structure": {"cell": {"a": 7.991, "b": 5.318, "c": 6.783, "beta": 91.23}, "sites": [["Tl", "2a", 0, 0, 0], ["Fe", "2c", 0, 0, 0.5], ["P", "4i", 0.3496, 0, 0.2661], ["O", "4i", 0.2333, 0, 0.4384], ["O", "4i", 0.263, 0, 0.0617], ["O", "8j", 0.0373, 0.2612, 0.7234]], "relaxed_in": "r²SCAN+U (U = 2.5 eV on Fe)", "starting_structure": "a calculated one, made by putting other elements into a structure from the Materials Project or the Crystallography Open Database and relaxing it with the learned potential PET-OMat"}, "ground_state": {"method": "r²SCAN+U", "program": "our DFT code", "energy_above_hull_meV_per_atom": 0, "magnetic_order": "antiferromagnetic"}, "run_times": {"this_property": ["Our DFT code, r²SCAN+U single point with Bader charges (24 atoms, 144 k-points, spin-polarised): 50 s on 16 vCPUs (AMD EPYC)."]}}